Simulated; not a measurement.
{"formula": "Ag5AuSn2", "space_group": "Pbam", "property": "relaxed structure and formation energy", "method": {"name": "r²SCAN", "program": "dft", "known_error": "On alloys and other crystals with few anions or none in our tests, it missed measured formation enthalpies by 0.05 eV per atom and volumes by 1.5% on average. Its competing phases and elements may have used any of our builds. Put on one zero, their energies agreed within 0.13 meV per atom in nine of ten, but about one magnetic run in fifty ended in another state."}, "notes": ["A learned potential took the relaxation's first steps, and DFT finished it. No distortion of lower symmetry was looked for, except any that an order of spins or orbitals brings, so the crystal may be unstable against one.", "The values with spin–orbit coupling rest on a further run, with no atom moved. All the others leave it out.", "The hull is built from a list of measured and predicted phases of these elements, in the same method. Most of those were relaxed by a learned potential and then loosely by DFT, which in a few left the potential's cell as it was.", "In our tests the cohesive energies of 22 transition metals missed by 0.4 eV per atom on average, and a compound carries its elements' errors in proportion.", "The states at the Fermi level are averaged over about 0.1 eV.", "A label such as Ag1 counts that element's sites, in the structure's order.", "The formation energy is relative to fcc Ag, fcc Au and grey Sn.", "Our list of phases has no other structure of this formula, so none was compared.", "r²SCAN puts grey tin, the reference for Sn, about 0.1 eV per atom too far below white tin, the metal (against the real difference in Mehl et al., arXiv:2010.07168). So a metal's formation energy can be about 0.1 eV too high for each Sn atom, as our fit to measured intermetallics also finds, with a wide scatter. That changes its energy above the hull only where elemental Sn is a competing phase."], "structure": {"cell": {"a": 6.013, "b": 12.034, "c": 4.172}, "sites": [["Ag", "2a", 0, 0, 0], ["Ag", "4g", 0.0141, 0.2512, 0], ["Ag", "4h", 0.2337, 0.872, 0.5], ["Au", "2c", 0, 0.5, 0], ["Sn", "4h", 0.2371, 0.6219, 0.5]], "relaxed_in": "r²SCAN", "before_relaxation": {"source": "a calculated one from the Alexandria database", "space_group": "Pbam", "cell": {"a": 6.009, "b": 12.117, "c": 4.293}, "sites": [["Ag", "2a", 0, 0, 0], ["Ag", "4g", 0.0099, 0.2501, 0], ["Ag", "4h", 0.2389, 0.8723, 0.5], ["Au", "2c", 0, 0.5, 0], ["Sn", "4h", 0.241, 0.6219, 0.5]]}}, "values": {"formation_energy_eV_per_atom": 0.02, "energy_above_hull_meV_per_atom": 56, "cohesive_energy_eV_per_atom": 3.02, "band_gap_eV": 0.0, "states_at_fermi_level_per_eV_per_atom": 0.33, "unenhanced_sommerfeld_coefficient_mJ_per_K2_per_mol_of_atoms": 0.77, "density_g_per_cm3": 10.71, "volume_Å3_per_atom": 18.87, "magnetic_order": "none", "formation_energy_with_spin_orbit_eV_per_atom": 0.022, "band_gap_with_spin_orbit_eV": 0.0, "states_at_fermi_level_with_spin_orbit_per_eV_per_atom": 0.33, "dimensions_of_bonding": 3, "is_polar": false, "nearest_neighbours_Å": {"Au–Sn": 2.92, "Ag–Ag": 2.95}, "neighbours": {"Ag1": "6 Ag (4 at 2.95 and 2 at 3.02 Å), 4 Sn at 3.00 Å and 2 Au at 3.01 Å [cuboctahedron]", "Ag2": "7 Ag (4 at 2.96, 2 at 3.01 and 1 at 3.02 Å), 4 Sn (2 at 2.99 and 2 at 3.00 Å) and 1 Au at 3.00 Å [cuboctahedron]", "Ag3": "6 Ag (2 at 2.95 and 4 at 2.96 Å), 4 Sn (1 at 2.99, 2 at 3.01 and 1 at 3.03 Å) and 2 Au at 3.05 Å [cuboctahedron]", "Au": "4 Sn at 2.92 Å and 8 Ag (2 at 3.00, 2 at 3.01 and 4 at 3.05 Å) [cuboctahedron]", "Sn": "2 Au at 2.92 Å and 10 Ag at 2.99 to 3.03 Å [cuboctahedron]"}, "lowest_mixture_of_other_formulas": [{"formula": "Ag", "share_of_atoms": 0.625}, {"formula": "Au2Sn3", "space_group": "Pnma", "share_of_atoms": 0.312, "formation_energy_eV_per_atom": -0.115, "structure_is_from": "our own calculations"}, {"formula": "Sn", "share_of_atoms": 0.062}], "energy_above_that_mixture_meV_per_atom": 56}, "notes_on_the_results": {"notes": ["No lower state came from starting with parallel spins."]}, "run_times": {"relaxation_and_ground_state": ["The learned potential PET-MAD, first guess at the structure, which DFT may not use (16 atoms): 21 s on 4 vCPUs (AMD EPYC).", "r²SCAN single point, 2 runs (16 atoms): 27 s (36 k-points, spin-polarised) and 36 s (126 k-points, light settings) on 4 vCPUs (Intel Xeon).", "r²SCAN single point, 3 runs (16 atoms): from 12 s (126 k-points, spin-polarised, light settings) to 24 s (288 k-points) on 16 vCPUs (Intel Xeon), summing to 54 s.", "r²SCAN relaxation, 2 runs (16 atoms, 5 steps): 22 s (150 k-points) and 48 s (288 k-points) on 16 vCPUs (Intel Xeon).", "r²SCAN single point with band energies (16 atoms, 160 k-points, bands at 156 k-points): 35 s on 16 vCPUs (Intel Xeon).", "r²SCAN single point with density of states (16 atoms, 64 k-points, 512-point k-mesh for the density of states): 15 s on 16 vCPUs (Intel Xeon).", "r²SCAN+SOC single point with density of states (16 atoms, 64 k-points, 512-point k-mesh for the density of states): 96 s on 16 vCPUs (Intel Xeon).", "Together these used 78 vCPU-minutes."]}}